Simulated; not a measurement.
{"material": "amorphous SiO₂/largely crystalline HfO₂ with an oxide layer of 50% La and 50% Tm", "family": "dipole layers between amorphous silica and largely crystalline hafnia", "design": {"dopant": "La", "codopant": "Tm", "share": 50}, "added_cations_1e14_per_cm2": {"La": 3.63, "Tm": 3.63}, "method": "Learned potentials made this structure. NEP89 quenched the two films, and PET-MAD relaxed them, and then, with every mass set to 25 u, melted the middle of the stack at 5000 K, held it at 3200 K for 4.5 ps, cooled it to 1400 K in 9 ps and then to 100 K, and relaxed it. r²SCAN in our DFT code at 500 eV (PAW, Γ point, dipole correction) then relaxed it for up to 12 steps, towards 0.12 eV/Å. Atoms tagged 0 stayed where the potentials put them, and those tagged 2 moved as one body. The undoped stacks' and crystalline oxides' values were calculated beforehand in our DFT code, with the same PAW files. A threshold shift is the vacuum step of a blank, which is the same stack with a layer of HfO₂, less this stack's. The learned potential is poor for open 4f shells, so it melted Lu in place of Tm, and only the DFT relaxation tells the two apart. There Tm is trivalent, with its 4f electrons held in the core, so their levels are left out of the gap.", "check_against_measurements": "This method missed its check: for six elements, differences between mean shifts were 0.32 V off, where 0.25 was allowed and predicting no change gives 0.44. That supports a large change's direction, and not its size. The other quantities are unchecked. No measured shift was compared for Tm.", "limits": "There is no silicon channel, gate metal or fixed charge, and the layer was put at the interface by hand. The potentials have no explicit long-range electrostatics. PET-MAD's energies favour large dipoles more than r²SCAN's do, so it probably exaggerates differences between layers. The slab's free faces can set its gap. The melt's height is fixed by an assumed volume for each oxide, which the added thickness mostly repeats.", "note": "This is one small glass. Its step scatters from glass to glass by 0.6 to 1.2 V, depending on the layer, so only the mean of many is a prediction. A state's shares are as our DFT code divides it among the atoms, and another division would give other shares.", "caution": "Some of these results are doubtful; see the notes after them.", "zero_of_the_shifts": "The blank only adds HfO₂ to HfO₂, which should shift nothing, yet its vacuum step lies 0.26 ± 0.05 V from that of the stack with no layer, for an unknown cause. So the zero of these shifts is unsure by about that much, and those from the blank were mostly more negative than the measured ones.", "threshold_shift_of_all_cells_V": {"mean": -0.441, "standard_error": 0.075, "cells": 128, "mean_from_the_stack_with_no_layer": -0.177}, "r2SCAN": {"vacuum_step_hafnia_less_silica_eV": -0.865, "slab_gap_eV": 4.243, "highest_filled_state_shares": {"Si": 0.0, "O": 0.96, "Hf": 0.01, "La": 0.02, "Tm": 0.01}, "lowest_empty_state_shares": {"Si": 0.0, "O": 0.4, "Hf": 0.59, "La": 0.0, "Tm": 0.0}, "threshold_shift_V": -0.376, "largest_force_left_eV_per_angstrom": 0.105, "dopants": {"La": {"effective_coordination_number": 5.83, "oxygen_bond_angstrom": 2.45, "share_of_its_oxygens_on_Si": 0.45, "share_of_its_oxygens_on_Hf": 0.68}, "Tm": {"effective_coordination_number": 5.02, "oxygen_bond_angstrom": 2.179, "share_of_its_oxygens_on_Si": 0.59, "share_of_its_oxygens_on_Hf": 0.47}}, "Si_O_Si_bridges": 39, "oxygens_on_one_Si": 18, "O_O_bonds": 0}, "structure_from_the_learned_potentials": {"cell_angstrom": [10.5, 10.5, 29.0], "elements": "Si Si O O O O Si Si O Si Si Si O O Si O O O O O Si Si Si O Si Si O O Si Si O Si O O O O O Si Si O O O O O O O O O O O Si O Si O O O Si O O O Si O O O O O O O O Si Si O O O O O Hf Hf Hf O O O Hf O O O O O Hf O Hf O Hf O O O O Hf O O Hf O Hf Hf Hf O O Hf Hf O Hf O O O O O Hf O O O O O Hf Hf Hf O Hf O Hf O O O O O O Hf O O O O O Hf O Hf La O O O Tm La O Tm O Tm O O La O Tm La O O O O", "tags": "11101110100010000010101010011111000100001110011001001010010111100110010111211111121212222121212112221222111211222212111221212112221111222222112111111111111111111111", "positions_angstrom": [[1.525, 0.859, 11.736], [7.931, 1.207, 9.068], [2.404, 5.87, 9.545], [2.651, 1.291, 7.071], [3.19, 8.754, 11.101], [5.588, 0.914, 15.618], [5.709, 6.5, 14.564], [8.625, 1.405, 5.962], [5.241, 4.703, 9.603], [2.862, 2.906, 7.002], [1.826, 6.92, 8.355], [10.411, 3.842, 5.912], [9.608, 7.547, 14.838], [6.499, 3.457, 7.235], [7.624, 4.631, 7.279], [4.256, 3.054, 6.08], [7.015, 5.874, 6.455], [8.949, 10.359, 5.539], [1.356, 8.342, 13.337], [7.37, 8.236, 5.414], [8.476, 7.779, 11.217], [3.783, 0.12, 7.109], [3.591, 4.546, 9.682], [3.461, 9.398, 6.078], [0.627, 8.21, 14.818], [7.291, 8.768, 8.62], [8.755, 1.414, 7.605], [1.197, 2.337, 12.323], [9.056, 0.24, 11.865], [6.785, 4.103, 9.84], [9.942, 7.314, 10.817], [8.222, 7.617, 15.718], [2.096, 7.242, 5.208], [6.136, 8.044, 7.73], [7.091, 1.838, 5.476], [6.327, 5.238, 13.702], [9.135, 4.276, 6.825], [0.604, 6.722, 5.696], [6.324, 7.329, 6.266], [3.176, 3.6, 8.46], [3.179, 1.895, 15.81], [0.176, 10.493, 11.984], [7.001, 2.487, 9.521], [7.843, 4.937, 8.843], [9.776, 2.42, 5.33], [7.462, 7.913, 9.949], [1.631, 8.36, 9.167], [1.421, 3.504, 6.495], [3.222, 7.095, 7.531], [7.216, 4.302, 11.384], [3.409, 7.758, 6.053], [8.639, 8.682, 7.661], [7.648, 5.168, 12.692], [4.869, 7.239, 5.544], [5.129, 5.756, 15.878], [10.0, 7.893, 5.431], [8.78, 8.806, 6.012], [2.024, 0.45, 10.23], [7.026, 10.352, 8.868], [7.821, 6.706, 12.228], [4.117, 0.54, 16.116], [8.544, 1.017, 13.161], [3.27, 3.878, 11.077], [5.224, 0.85, 6.884], [3.758, 9.966, 8.57], [2.635, 0.406, 12.842], [4.345, 7.142, 13.963], [0.204, 5.249, 5.075], [0.657, 6.54, 7.313], [2.726, 9.546, 9.752], [5.748, 2.313, 6.363], [8.423, 9.242, 11.921], [8.729, 0.743, 18.084], [3.634, 5.701, 19.824], [7.911, 2.446, 23.919], [8.15, 8.981, 16.602], [7.327, 5.796, 18.429], [4.88, 4.108, 19.851], [4.84, 7.692, 19.728], [1.983, 5.834, 12.608], [0.955, 0.609, 18.213], [2.661, 5.951, 23.913], [10.185, 7.716, 19.874], [10.353, 2.449, 23.862], [8.878, 0.912, 10.361], [7.913, 5.945, 23.914], [2.654, 9.45, 23.917], [10.307, 7.702, 21.906], [9.058, 7.698, 23.492], [3.722, 9.476, 19.981], [6.471, 9.446, 22.392], [8.946, 9.317, 19.714], [9.058, 0.695, 23.494], [3.484, 7.609, 18.213], [7.584, 4.193, 22.103], [8.21, 6.27, 16.624], [6.254, 0.722, 18.332], [3.805, 0.697, 23.492], [5.057, 0.696, 21.908], [7.586, 0.694, 22.106], [2.321, 3.972, 12.823], [5.058, 7.695, 21.905], [3.805, 7.699, 23.489], [3.807, 4.198, 23.494], [10.16, 0.718, 19.712], [0.689, 4.487, 18.144], [1.41, 4.415, 14.753], [1.221, 5.951, 22.386], [7.415, 9.561, 18.482], [6.169, 5.883, 20.208], [6.471, 5.945, 22.391], [7.585, 7.697, 22.104], [5.057, 4.196, 21.909], [10.308, 0.697, 21.906], [0.934, 9.455, 20.278], [10.354, 5.95, 23.859], [2.139, 6.065, 18.492], [6.209, 9.45, 20.22], [0.823, 7.646, 18.257], [2.335, 7.701, 22.098], [2.336, 0.7, 22.101], [3.309, 9.913, 15.262], [6.47, 2.443, 22.392], [7.545, 2.417, 18.473], [1.218, 9.45, 22.387], [8.93, 2.404, 19.98], [4.806, 0.674, 19.734], [10.349, 9.45, 23.862], [1.222, 2.449, 22.389], [2.66, 2.45, 23.918], [0.931, 5.94, 20.277], [8.863, 6.204, 19.676], [8.61, 4.176, 18.281], [6.229, 2.458, 20.251], [5.096, 9.446, 23.86], [9.058, 4.194, 23.49], [5.102, 2.446, 23.866], [5.104, 5.95, 23.865], [7.906, 9.446, 23.925], [2.336, 4.199, 22.103], [2.976, 4.89, 17.057], [10.053, 4.189, 19.786], [10.308, 4.195, 21.904], [2.953, 5.67, 15.218], [5.567, 3.373, 15.509], [6.404, 7.701, 18.343], [3.754, 2.47, 19.48], [8.794, 4.553, 13.608], [2.22, 9.373, 18.438], [2.034, 2.576, 17.833], [0.015, 2.071, 15.646], [3.395, 8.956, 13.334], [3.801, 0.301, 17.722], [1.382, 7.329, 11.391], [0.412, 9.74, 15.324], [1.655, 7.207, 15.601], [8.589, 0.704, 15.434], [7.672, 2.696, 16.328], [1.539, 0.945, 14.705], [9.752, 4.296, 15.662], [3.851, 4.129, 14.077], [6.877, 7.607, 14.792], [0.895, 2.524, 20.166], [6.022, 4.118, 18.151]]}, "structure_after_r2SCAN": {"cell_angstrom": [10.5, 10.5, 29.0], "elements": "Si Si O O O O Si Si O Si Si Si O O Si O O O O O Si Si Si O Si Si O O Si Si O Si O O O O O Si Si O O O O O O O O O O O Si O Si O O O Si O O O Si O O O O O O O O Si Si O O O O O Hf Hf Hf O O O Hf O O O O O Hf O Hf O Hf O O O O Hf O O Hf O Hf Hf Hf O O Hf Hf O Hf O O O O O Hf O O O O O Hf Hf Hf O Hf O Hf O O O O O O Hf O O O O O Hf O Hf La O O O Tm La O Tm O Tm O O La O Tm La O O O O", "tags": "11101110100010000010101010011111000100001110011001001010010111100110010111211111121212222121212112221222111211222212111221212112221111222222112111111111111111111111", "positions_angstrom": [[1.532, 0.85, 11.661], [7.946, 1.197, 9.063], [2.404, 5.874, 9.536], [2.651, 1.291, 7.071], [3.175, 8.743, 11.033], [5.552, 0.864, 15.475], [5.726, 6.477, 14.481], [8.625, 1.405, 5.962], [5.244, 4.695, 9.587], [2.862, 2.906, 7.002], [1.826, 6.92, 8.355], [10.411, 3.842, 5.912], [9.617, 7.549, 14.706], [6.499, 3.457, 7.235], [7.624, 4.631, 7.279], [4.256, 3.054, 6.08], [7.015, 5.874, 6.455], [8.949, 10.359, 5.539], [1.425, 8.358, 13.309], [7.37, 8.236, 5.414], [8.474, 7.756, 11.184], [3.783, 0.12, 7.109], [3.593, 4.548, 9.68], [3.461, 9.398, 6.078], [0.65, 8.188, 14.76], [7.291, 8.768, 8.62], [8.755, 1.414, 7.605], [1.166, 2.313, 12.251], [9.091, 0.214, 11.823], [6.785, 4.09, 9.823], [9.923, 7.266, 10.76], [8.227, 7.616, 15.582], [2.096, 7.242, 5.208], [6.136, 8.044, 7.73], [7.091, 1.838, 5.476], [6.387, 5.194, 13.684], [9.135, 4.276, 6.825], [0.604, 6.722, 5.696], [6.324, 7.329, 6.266], [3.176, 3.6, 8.46], [3.154, 1.884, 15.614], [0.212, 10.452, 11.979], [7.015, 2.475, 9.507], [7.843, 4.937, 8.843], [9.776, 2.42, 5.33], [7.444, 7.901, 9.935], [1.596, 8.37, 9.121], [1.421, 3.504, 6.495], [3.222, 7.095, 7.531], [7.212, 4.272, 11.36], [3.409, 7.758, 6.053], [8.639, 8.682, 7.661], [7.681, 5.152, 12.642], [4.869, 7.239, 5.544], [5.149, 5.763, 15.81], [10.0, 7.893, 5.431], [8.78, 8.806, 6.012], [1.963, 0.437, 10.14], [7.026, 10.352, 8.868], [7.792, 6.695, 12.181], [4.072, 0.531, 15.97], [8.562, 1.013, 13.09], [3.263, 3.872, 11.062], [5.224, 0.85, 6.884], [3.758, 9.966, 8.57], [2.693, 0.419, 12.715], [4.361, 7.097, 13.854], [0.204, 5.249, 5.075], [0.657, 6.54, 7.313], [2.689, 9.539, 9.705], [5.748, 2.313, 6.363], [8.446, 9.224, 11.877], [8.647, 0.734, 17.946], [3.564, 5.721, 19.696], [7.826, 2.432, 23.734], [8.141, 8.966, 16.479], [7.254, 5.783, 18.256], [4.793, 4.106, 19.666], [4.766, 7.688, 19.549], [1.911, 5.808, 12.58], [0.874, 0.599, 18.046], [2.576, 5.937, 23.728], [10.109, 7.705, 19.696], [10.268, 2.435, 23.677], [8.93, 0.887, 10.321], [7.828, 5.931, 23.73], [2.57, 9.436, 23.732], [10.222, 7.688, 21.721], [8.973, 7.684, 23.307], [3.648, 9.466, 19.79], [6.386, 9.432, 22.207], [8.867, 9.296, 19.546], [8.974, 0.681, 23.309], [3.426, 7.593, 18.031], [7.499, 4.179, 21.918], [8.199, 6.267, 16.48], [6.178, 0.711, 18.173], [3.72, 0.683, 23.307], [4.972, 0.682, 21.723], [7.501, 0.68, 21.921], [2.277, 3.958, 12.795], [4.973, 7.681, 21.72], [3.72, 7.685, 23.304], [3.722, 4.184, 23.309], [10.09, 0.707, 19.536], [0.628, 4.489, 17.956], [1.436, 4.373, 14.733], [1.137, 5.937, 22.201], [7.335, 9.548, 18.332], [6.107, 5.856, 20.023], [6.386, 5.931, 22.206], [7.5, 7.683, 21.919], [4.972, 4.182, 21.724], [10.224, 0.683, 21.722], [0.862, 9.437, 20.092], [10.269, 5.936, 23.674], [2.085, 6.056, 18.337], [6.132, 9.44, 20.05], [0.751, 7.626, 18.088], [2.25, 7.688, 21.913], [2.251, 0.686, 21.916], [3.263, 9.874, 15.163], [6.385, 2.429, 22.207], [7.472, 2.411, 18.341], [1.134, 9.437, 22.202], [8.854, 2.4, 19.828], [4.719, 0.671, 19.558], [10.264, 9.437, 23.677], [1.137, 2.436, 22.204], [2.575, 2.436, 23.733], [0.86, 5.929, 20.099], [8.791, 6.197, 19.491], [8.544, 4.163, 18.122], [6.148, 2.463, 20.08], [5.011, 9.432, 23.675], [8.973, 4.181, 23.305], [5.017, 2.432, 23.681], [5.019, 5.936, 23.68], [7.822, 9.432, 23.74], [2.251, 4.185, 21.918], [3.014, 4.849, 16.982], [9.99, 4.182, 19.604], [10.223, 4.182, 21.719], [2.974, 5.66, 15.151], [5.519, 3.332, 15.423], [6.341, 7.692, 18.179], [3.675, 2.469, 19.32], [8.89, 4.566, 13.48], [2.137, 9.359, 18.233], [1.969, 2.562, 17.638], [0.024, 2.045, 15.574], [3.493, 8.973, 13.228], [3.72, 0.336, 17.569], [1.361, 7.334, 11.378], [0.419, 9.698, 15.306], [1.647, 7.162, 15.554], [8.586, 0.697, 15.369], [7.644, 2.687, 16.18], [1.488, 0.889, 14.561], [9.738, 4.278, 15.583], [3.858, 4.176, 13.964], [6.874, 7.614, 14.666], [0.819, 2.516, 19.976], [5.964, 4.082, 17.976]]}, "notes_on_the_results": {"known_limit": "Where our DFT code holds a lanthanide's 4f shell in the core, it uses pslibrary's PAW files with an added f projector. That projector was set by agreement with VASP, so a repeat in VASP isn't wholly independent. "}, "run_times": ["melt and quench of 2 cells with the learned potential PET-MAD, 64 runs (164 atoms): 2,121 to 5,505 s each on 4 vCPUs (AMD EPYC, Intel Xeon).", "r²SCAN relaxation in our DFT code, 128 runs (164 atoms): 119 to 1,366 s each on 16 vCPUs (AMD EPYC, Intel Xeon).", "HSE06 single point in our DFT code, 4 runs (164 atoms): 464 to 1,400 s each on 16 vCPUs (AMD EPYC, Intel Xeon)."]}